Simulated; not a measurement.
{"title": "The residual resistivity of Ru (hcp) with Sb on sites of Ru, 3.1 for each 100 of all its sites", "composition, at.%": {"Ru": 96.9, "Sb": 3.1}, "the perfect crystal": "Ru (hcp), P6_3/mmc (194)", "series": ["The residual resistivity of Ru (hcp) with Sb on sites of Ru", "The residual resistivity of Ru (hcp) with defects, about 3 for each 100 of all the crystal's sites", "The residual resistivity of metals with Sb on sites of the host, about 3 for each 100 of all the crystal's sites"], "method": "The Kubo–Greenwood formula, summed by our own script on the levels and velocities of plane-wave PAW DFT in VASP 6.6.1, in r²SCAN, PBEsol and LDA, all on structures that PBEsol relaxed at 400 eV on 2×2×2 k-points. Each method has one self-consistent run on each cell, on 8 other inequivalent k-points, at 400 eV, with a Gaussian smearing of 0.1 eV and the PBE PAW datasets Ru and Sb. The runs have no spin, and no moments were tried. A periodic cell conducts perfectly by itself, so each one's conductivity, as a mean over directions, was summed with an added scattering rate η of 0.1 to 0.5 eV (a Lorentzian's half width), and fitted to 1/(ρ + aη) + cη. The result is the cells' mean ρ, and the extrapolation is our own. The atoms are at rest, so it leaves out phonons, as well as grain boundaries, surfaces, spin–orbit coupling and localisation beyond the cell.", "structures found by": "Three supercells of different shapes each had 192 Ru sites. In each, 6 random Ru atoms were replaced by Sb. Each cell was shaken and relaxed on the learned potential PET-MAD, and PBEsol then relaxed its atoms and its cell. The disorder is frozen in, and wasn't annealed. We didn't calculate whether the crystal would hold so much, or would hold it in this form, so a real film may instead have other defects, clusters or a second phase.", "our tests": "We compared about 680 of our results with about 3 defects for each 100 sites, in PBEsol, with the dilute limit by another method and program, which they needn't match exactly. In hosts with ample carriers, about 530 defects with no spin gave a median of 0.99 times that limit, with four fifths between 0.78 and 1.22 times, and all between 0.3 and 2.5. Another 70 weak scatterers, whose limit is under 5 µΩ·cm, gave 0.8 to 2.3 times, and 34 that were run with spin 0.2 to 1.9. In semimetals and other hosts with few carriers, 46 gave 0.1 to 3.3 times. That leaves out the cases that we call unresolved and ten whose guests lay in another place, and no larger amount was compared. The functionals share these errors, so their spread is no bound on them.", "lab check": "This method narrowly passed its lab check on crystals. r²SCAN (or PBEsol, for three with moments) was off by a factor of 1.32 on average, where our limit for passing is 1.35, against the measured residual resistivities of 21 crystals with 2 to 26% of vacancies or solutes. It gave 0.6 to 1.3 times the measured value, but 3.5 times for one nitride whose perfect crystal is unstable. It put in the right order all ten pairs that differ only in amount, and whose measured values differ by over 20%. None had interstitials or exchanged atoms, and none was of NiAl, TiN, Ru, Mo, Rh or Ir.", "results": {"r²SCAN": {"the residual resistivity, in µΩ·cm": 26.6, "the same from each cell alone, µΩ·cm": [26.1, 26.2, 27.6], "the same from η of 0.2 to 0.6 eV, µΩ·cm": 27.5, "the same for the perfect crystal, which should give zero, µΩ·cm": 0.3, "states at the Fermi level, per eV and atom": 0.76, "the perfect crystal's states there": 0.83}, "PBEsol": {"the residual resistivity, in µΩ·cm": 26.9, "the same from each cell alone, µΩ·cm": [26.4, 26.5, 27.8], "the same from η of 0.2 to 0.6 eV, µΩ·cm": 27.8, "the same for the perfect crystal, which should give zero, µΩ·cm": 0.3, "states at the Fermi level, per eV and atom": 0.8, "the perfect crystal's states there": 0.85}, "LDA": {"the residual resistivity, in µΩ·cm": 26.4, "the same from each cell alone, µΩ·cm": [25.9, 26.0, 27.4], "the same from η of 0.2 to 0.6 eV, µΩ·cm": 27.3, "the same for the perfect crystal, which should give zero, µΩ·cm": 0.3, "states at the Fermi level, per eV and atom": 0.8, "the perfect crystal's states there": 0.86}}, "the methods' range, as % of their mean": 2, "the resistivity over the number of defects for each 100 of all the sites, µΩ·cm": {"r²SCAN": 8.5, "PBEsol": 8.6, "LDA": 8.4}, "each element's rough share of the states at the Fermi level within the atoms' spheres, in r²SCAN, %": {"Ru": 100, "Sb": 0}, "the relaxed cells, in PBEsol": {"density, g/cm³": 12.6, "the perfect crystal's density, g/cm³": 12.7, "swelling over the perfect crystal with as many sites, % by volume (unsure by 0.5 points or more)": 1.4, "the largest principal strain of any cell against the perfect crystal, at equal volumes, % (unsure by up to 2 points)": 0.3, "rms move of the atoms from their sites, Å": 0.05, "shortest and typical distance from an atom of the first element to the nearest of the second, Å": {"Sb–Sb": [2.87, 3.78], "Sb–Ru": [2.59, 2.68], "Ru–Ru": [2.53, 2.6]}}, "the first cell": {"vectors, Å": [[5.392, -9.345, -8.541], [10.781, 0.004, 8.535], [-5.391, -9.335, 8.531]], "atoms, Å": [["Ru", 1.35, -14.79, 1.06], ["Ru", 2.7, -15.56, 3.17], ["Ru", 0.01, -12.46, 1.05], ["Ru", 1.35, -13.23, 3.18], ["Ru", 0.01, -12.44, 5.3], ["Ru", 1.35, -13.22, 7.44], ["Ru", -1.34, -10.12, 5.32], ["Ru", 0.0, -10.89, 7.46], ["Ru", -2.71, -7.76, 5.33], ["Ru", -1.35, -8.55, 7.45], ["Ru", 2.71, -17.11, 1.03], ["Ru", 4.03, -17.83, 3.18], ["Ru", 4.04, -14.78, 5.31], ["Ru", 5.39, -15.56, 7.45], ["Ru", 2.69, -12.45, 1.06], ["Ru", 4.04, -13.23, 3.19], ["Ru", 2.7, -12.45, 5.33], ["Ru", 4.05, -13.23, 7.45], ["Ru", 1.37, -10.18, 1.07], ["Ru", 2.7, -10.9, 3.21], ["Ru", 1.35, -10.13, 5.34], ["Ru", 2.71, -10.89, 7.45], ["Ru", 1.37, -10.09, 9.52], ["Ru", 2.77, -10.86, 11.65], ["Ru", 1.37, -8.58, 3.27], ["Ru", -0.01, -7.79, 5.33], ["Ru", 1.35, -8.54, 7.45], ["Ru", 0.0, -7.77, 9.58], ["Ru", 1.37, -8.49, 11.72], ["Ru", -1.36, -5.44, 5.35], ["Ru", 0.0, -6.23, 7.48], ["Ru", 4.04, -14.79, 1.06], ["Ru", 5.39, -15.55, 3.19], ["Ru", 2.69, -12.45, -3.21], ["Ru", 4.04, -13.23, -1.05], ["Ru", 6.75, -14.77, 5.33], ["Ru", 8.09, -15.55, 7.45], ["Ru", 5.39, -12.46, 1.09], ["Ru", 6.74, -13.23, 3.19], ["Ru", 5.39, -12.45, 5.33], ["Ru", 6.74, -13.23, 7.46], ["Ru", 5.4, -12.44, 9.56], ["Ru", 6.75, -13.23, 11.72], ["Ru", 3.98, -10.12, -3.21], ["Ru", 5.35, -10.94, -1.03], ["Ru", 4.04, -10.12, 1.08], ["Ru", 5.38, -10.9, 3.22], ["Ru", 4.05, -10.12, 5.32], ["Ru", 5.4, -10.89, 7.47], ["Ru", 4.05, -10.11, 9.57], ["Ru", 5.39, -10.87, 11.7], ["Ru", 2.71, -7.78, -3.24], ["Ru", 3.98, -8.57, -1.08], ["Ru", 2.75, -7.79, 1.09], ["Ru", 4.03, -8.58, 3.24], ["Ru", 2.7, -7.79, 5.36], ["Ru", 4.04, -8.56, 7.47], ["Ru", 2.7, -7.77, 9.59], ["Ru", 4.04, -8.54, 11.72], ["Ru", 8.09, -17.11, 5.33], ["Ru", 9.44, -17.9, 7.47], ["Ru", 1.4, -5.44, 1.12], ["Ru", 2.71, -6.23, 3.22], ["Ru", 1.35, -5.45, 5.36], ["Ru", 2.69, -6.23, 7.48], ["Ru", 6.74, -14.79, 1.06], ["Ru", 8.08, -15.57, 3.2], ["Ru", -0.04, -3.12, 1.12], ["Ru", 1.35, -3.89, 3.19], ["Ru", 5.35, -12.54, -3.2], ["Ru", 6.73, -13.23, -1.06], ["Ru", 9.43, -14.78, 9.58], ["Ru", 0.0, -15.55, 3.16], ["Ru", 8.09, -12.46, 5.33], ["Ru", 9.43, -13.23, 7.45], ["Ru", 8.09, -12.44, 9.58], ["Ru", -1.34, -13.23, 3.17], ["Ru", 6.74, -10.16, 1.15], ["Ru", 8.1, -10.9, 3.22], ["Ru", 6.73, -10.13, 5.33], ["Ru", 8.08, -10.9, 7.45], ["Ru", 6.75, -10.11, 9.6], ["Ru", 8.09, -10.89, 11.71], ["Ru", 6.74, -10.1, 13.85], ["Ru", -2.68, -10.83, 7.43], ["Ru", 5.36, -7.75, -3.26], ["Ru", 5.34, -7.76, 1.16], ["Ru", 6.74, -8.57, 3.2], ["Ru", 5.39, -7.78, 5.34], ["Ru", 6.73, -8.56, 7.45], ["Ru", 5.4, -7.78, 9.6], ["Ru", 6.74, -8.55, 11.73], ["Ru", 5.38, -7.78, 13.86], ["Ru", -4.05, -8.55, 7.46], ["Ru", 4.05, -5.46, -3.24], ["Ru", 5.37, -6.16, -1.08], ["Ru", 4.04, -5.45, 1.07], ["Ru", 5.39, -6.22, 3.22], ["Ru", 4.04, -5.45, 5.35], ["Ru", 5.38, -6.23, 7.49], ["Ru", 4.04, -5.45, 9.62], ["Ru", 5.39, -6.22, 11.74], ["Ru", 9.43, -14.78, 5.33], ["Ru", 10.78, -15.55, 7.45], ["Ru", -2.67, -12.43, 5.26], ["Ru", 4.1, -3.91, -1.11], ["Ru", 2.72, -3.12, 1.1], ["Ru", 4.02, -3.95, 3.21], ["Ru", 2.73, -3.2, 5.34], ["Ru", 4.02, -3.89, 7.51], ["Ru", 8.09, -12.47, 1.09], ["Ru", 9.43, -13.23, 3.21], ["Ru", 1.34, -0.77, 1.07], ["Ru", 2.69, -1.58, 3.13], ["Ru", 8.12, -10.94, -1.0], ["Ru", -0.01, -17.11, 1.04], ["Ru", 6.75, -8.53, -5.42], ["Ru", 10.78, -12.45, 5.34], ["Ru", 1.34, -13.24, -1.07], ["Ru", 9.44, -10.12, 1.08], ["Ru", 10.78, -10.89, 3.2], ["Ru", 9.43, -10.14, 5.32], ["Ru", 10.77, -10.9, 7.46], ["Ru", 9.41, -10.17, 9.58], ["Ru", 0.0, -10.9, 3.2], ["Ru", 8.12, -7.74, -3.24], ["Ru", 9.49, -8.56, -1.05], ["Ru", 8.14, -7.75, 1.16], ["Ru", 9.45, -8.58, 3.22], ["Ru", 8.08, -7.79, 5.31], ["Ru", 9.4, -8.57, 7.4], ["Ru", 8.02, -7.77, 9.6], ["Ru", -1.38, -8.57, 3.26], ["Ru", 1.35, -14.79, 5.3], ["Ru", 8.12, -6.14, -1.06], ["Ru", 6.75, -5.46, 1.05], ["Ru", 8.08, -6.21, 3.22], ["Ru", 6.72, -5.51, 5.34], ["Ru", 8.08, -6.23, 7.47], ["Ru", 6.73, -5.46, 9.63], ["Ru", 8.07, -6.22, 11.74], ["Ru", 12.13, -14.79, 5.33], ["Ru", 2.7, -15.56, -1.09], ["Ru", 5.39, -3.14, 0.99], ["Ru", 6.76, -3.97, 3.13], ["Ru", 5.32, -3.13, 5.41], ["Ru", 6.72, -3.92, 7.55], ["Ru", 10.76, -12.45, 1.09], ["Ru", 12.12, -13.23, 3.21], ["Ru", -1.36, -10.09, 9.52], ["Ru", 9.47, -10.08, -3.15], ["Ru", 10.78, -10.89, -1.06], ["Ru", 12.14, -10.14, 5.32], ["Ru", 2.69, -10.91, -1.07], ["Ru", 10.79, -7.79, 1.08], ["Ru", 12.13, -8.57, 3.19], ["Ru", 10.78, -7.78, 5.34], ["Ru", 1.39, -8.58, -1.14], ["Ru", 9.45, -5.45, 1.05], ["Ru", 10.78, -6.24, 3.17], ["Ru", 9.45, -5.5, 5.31], ["Ru", 10.73, -6.24, 7.42], ["Ru", 9.38, -5.41, 9.62], ["Ru", -0.01, -6.2, 3.28], ["Ru", 2.7, -12.45, 9.59], ["Ru", 9.46, -3.91, 3.11], ["Ru", 9.38, -3.92, 7.51], ["Ru", 8.08, -3.11, 9.6], ["Ru", -1.37, -3.9, 3.22], ["Ru", 6.72, -0.7, 5.41], ["Ru", 8.09, -1.52, 7.54], ["Ru", 12.12, -10.11, 1.08], ["Ru", 13.47, -10.89, 3.19], ["Ru", 5.4, -17.12, 5.32], ["Ru", 12.12, -8.53, -1.05], ["Ru", 13.48, -7.78, 1.05], ["Ru", 4.04, -8.56, -5.35], ["Ru", 6.74, -14.78, 9.58], ["Ru", 13.48, -6.23, 3.17], ["Ru", 12.12, -5.48, 5.24], ["Ru", 2.74, -6.28, -1.08], ["Ru", 10.82, -3.07, 5.26], ["Ru", 4.08, -10.05, 13.85], ["Ru", 10.76, -1.49, 7.46], ["Ru", 14.81, -10.09, 1.06], ["Ru", 5.34, -10.91, -5.42], ["Sb", 0.0, -7.8, 1.08], ["Sb", 6.75, -8.47, -0.95], ["Sb", 6.73, -10.22, -3.29], ["Sb", 5.4, -1.55, 3.18], ["Sb", 8.08, -3.1, 5.33], ["Sb", 1.35, -3.89, -1.08]]}, "run_times": ["relaxations with the learned potential PET-MAD, and not DFT, 4 runs (192 atoms): 22 to 36 s each on 4 vCPUs (AMD EPYC).", "PBEsol relaxation, in VASP, 4 runs (192 atoms): 1,174 to 3,089 s each on 32 vCPUs (AMD EPYC, Intel Xeon).", "r²SCAN single point with optical matrix elements, in VASP, 6 runs (192 atoms): 1,785 to 3,838 s each on 32 vCPUs (AMD EPYC, Intel Xeon).", "PBEsol single point with optical matrix elements, in VASP, 6 runs (192 atoms): 1,354 to 2,944 s each on 32 vCPUs (AMD EPYC, Intel Xeon).", "LDA single point with optical matrix elements, in VASP, 6 runs (192 atoms): 1,938 to 4,930 s each on 32 vCPUs (AMD EPYC, Intel Xeon)."]}